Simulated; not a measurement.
{"subject": "Diffusion of one Cu adatom on Si(111), with one F on each top Si atom", "series": ["Adatoms on Si(111), with one F on each top Si atom, in which the adatom changes"], "substrate": "The cell has F₉H₉Si₅₄ and one adatom, in 11.53 × 11.53 Å at 120°, and is 25.6 Å high. The slab was cut from the bulk crystal, with 3 bilayers and an H-capped back. The lowest bilayer and its H are held. Its lattice constants are r²SCAN+rVV10's. The full, ordered layer is an idealised ending. The clean slab was relaxed in each semilocal method, also from one random shake, which found nothing lower by over 0.02 eV.", "method": {"r²SCAN+rVV10": "Plane-wave PAW in the DFT code, with a cutoff of 570 eV (the middle of a smooth one), 2 × 2 k-points centred on Γ, Gaussian smearing of 0.01 eV extrapolated to zero, and a dipole correction. Spin is collinear, with a free moment. Each site and saddle is converged to 0.03 eV/Å on DFT's own forces, and each saddle's DFT curvature along its path is negative or nearly zero, unless a doubt says otherwise. Forces had an SCF tolerance of 1e-6 eV an atom, which is looser than the default. Each energy had the default, and the program's search for lower electronic states.", "rev-vdW-DF2": "Converged in the same way in the same cell, with a cutoff of 510 eV. r²SCAN+rVV10's points didn't give its barriers, so it had a search of its own, from those paths.", "PBEsol": "Converged in the same way in the same cell, with a cutoff of 510 eV. Its points began at r²SCAN+rVV10's, and it had no search of its own for other sites or paths.", "HSE06+D3(BJ)": "Single points on r²SCAN+rVV10's structures, at 510 eV, with the search for lower electronic states. D3 has its published weights, under which its coefficients can jump along a path, so the barriers are HSE06's without it. Only each route's highest saddle was repeated.", "search": "The learned potential PET-MAD-S v1.6.0, corrected to this case's 36 r²SCAN+rVV10 points, proposed the structures. From 8 unlike places it found 1 site and traced 1 path between sites. Exchange with the surface's atoms isn't covered. Every energy here is DFT's, but which sites a saddle joins, and the stability of each point in other directions, rest on that corrected potential. Two uncorrected potentials also relaxed starts on and between the surface's caps. DFT tried 3 proposals of theirs, which gave no site under the lowest until then. Routes that stop at a minimum beneath the surface weren't sought.", "left_out": "The energies have no zero-point or thermal part, and no spin–orbit coupling. The cell is neutral, and the surface has no defects but those named."}, "known_errors": ["Against 87 measured barriers on flat faces, mostly of metals, r²SCAN+rVV10's median error is 26% (0.08 eV), more often too high than too low, which misses our mark of 20%. Between cases that share an adatom or a substrate and differ by over 0.1 eV, it has the right order in 169 of 186 pairs, with a mean error of 47% of the mean difference. The measurements have errors too, and those of different laboratories sometimes differ severalfold. Only 9 of them aren't on metals (Ge(001), Si(001), TiO2(110), graphene), and there the median error is 31% (0.09 eV), or 26% in PBEsol.", "Against 26 measured adsorption energies of metal atoms, nearly all on metals, r²SCAN+rVV10's median error is 26% (0.53 eV; always guessing the measured median gives 15%), and it binds too strongly in 21. That misses our mark of 10%.", "A harder search from other starts, begun on another potential, was made for 19 random cases of this sort (4 slower ones, on the less symmetric faces above all, had not ended, and may do worse). It changed 1 of 18 barriers by over 0.03 eV (+0.12 eV), and 3 more had a value in only one of the searches. Rearranged structures are only met by chance, and it met one over 0.1 eV below the usual search's lowest in 4 of those cases. In one its lowest site was 0.1 eV (3%) lower.", "Thicker or wider slabs of this sort weren't tried with an adatom."], "meanings": "An adsorption energy is from the clean slab and the free atom, and is negative where the atom binds. A barrier for hopping is the highest saddle on the lowest route that was found from the adatom's lowest site to a copy of it, less that site's energy. A structure counts as rearranged, and not as a site, if an atom of the slab has left its place, or if the adatom lies over 2 Å below where it would touch the slab from above (by covalent radii). The capping F isn't counted in that height, so a site may lie between the caps or under them. At a site no such F has come off the slab.", "doubts": ["Some of these results are doubtful; see the notes after them."], "energies_eV": {"adsorption energy": {"r²SCAN+rVV10": -1.195, "rev-vdW-DF2": -1.537, "PBEsol": -1.318, "HSE06+D3(BJ)": -0.841}, "adsorption energy in the rearranged structure": {"r²SCAN+rVV10": -2.231}}, "not_found": ["The barrier for hopping in the easiest direction isn't given in r²SCAN+rVV10, PBEsol and HSE06, as r²SCAN+rVV10's lowest route runs below the site from which it starts, by a DFT point on its path, so the atom may be trapped on the way. That route's top lies 0.02, 0.02 and 0.04 eV above the site.", "The barrier for hopping in the easiest direction isn't given in rev-vdW-DF2, as rev-vdW-DF2's lowest route climbs out of the top bilayer, in which the atom lies. That route's top lies 0.69 eV above the site."], "agreement_between_methods": ["The adsorption energy spans 0.696 eV among these 4 methods, or 57% of their mean size.", "They agree on the sign of each energy that more than one of them gives."], "sites_and_saddles_in_r²SCAN+rVV10": {"lowest site": {"nearest_neighbours_A": "1 F at 2.20, 2 F at 2.21, 1 Si at 2.32, 1 Si at 2.75, 2 Si at 2.77", "height_over_the_clean_slab's_outermost_atom_A": -0.09, "most_displaced_atom_of_the_slab": "Si, by 0.10 Å", "adatom's_Hirshfeld_moment_muB": 0.02, "cell's_moment_muB": 0.5, "atoms_around_the_adatom_A": "Cu 0.00 0.00 0.00; F 1.91 -1.10 0.06; F -1.92 -1.08 0.06; F -0.02 2.21 0.06; Si -0.01 0.01 -2.32; Si 1.94 -1.11 -1.61; Si -1.96 -1.11 -1.61; Si -0.02 2.26 -1.60"}, "saddle of the hop, whose barrier isn't given": {"energy_over_the_lowest_site_eV": 0.024, "nearest_neighbours_A": "2 F at 2.17, 1 Si at 2.31, 2 Si at 2.59", "height_over_the_clean_slab's_outermost_atom_A": -0.12, "most_displaced_atom_of_the_slab": "F, by 0.19 Å", "adatom's_Hirshfeld_moment_muB": 0.0, "adatom's_rough_share_of_the_motion_along_the_path": 0.89, "atoms_around_the_adatom_A": "Cu 0.00 0.00 0.00; F 1.50 -1.57 0.10; F -0.61 2.08 0.10; Si -0.51 -0.29 -2.24; Si 1.44 -1.47 -1.58; Si -0.56 1.98 -1.58; F -2.37 -1.36 0.11; Si -2.44 -1.41 -1.52; F 3.26 1.88 0.12; Si 3.34 -0.31 -2.26; Si 1.40 3.05 -2.26; Si 3.29 1.90 -1.49"}, "rearranged structure": {"energy_over_the_lowest_site_eV": -1.036, "place": "beneath the surface", "nearest_neighbours_A": "1 Si at 2.39, 2 Si at 2.40, 1 Si at 2.44, 2 Si at 2.63, 1 Si at 2.66, 1 Si at 2.79, 2 Si at 2.81", "height_over_the_clean_slab's_outermost_atom_A": -3.06, "most_displaced_atom_of_the_slab": "F, by 0.10 Å", "adatom's_Hirshfeld_moment_muB": 0.03, "cell's_moment_muB": 0.5, "atoms_around_the_adatom_A": "Cu 0.00 0.00 0.00; Si 0.00 2.29 0.70; Si -1.98 -1.16 0.70; Si 1.98 -1.16 0.70; Si 0.00 -0.02 -2.44; Si -1.91 1.09 1.44; Si 1.91 1.09 1.44; Si 0.00 -2.24 1.44; Si 0.00 2.23 -1.67; Si -1.94 -1.14 -1.67; Si 1.94 -1.14 -1.67; F -1.84 1.04 3.04; F 1.84 1.05 3.04; F 0.00 -2.15 3.04"}}, "in_the_other_searches": {"rev-vdW-DF2": {"lowest site": {"nearest_neighbours_A": "3 Si at 2.35, 3 Si at 2.39", "size_of_the_adatom's_moment_muB": 0.02}, "saddle of the easiest hop": {"nearest_neighbours_A": "1 Si at 2.33, 2 F at 2.42, 1 F at 2.70, 2 Si at 2.74", "size_of_the_adatom's_moment_muB": 0.0}}}, "clean_surface": {"band_edges_on_a_Γ_centred_3x3_mesh_from_the_vacuum_eV": {"r²SCAN+rVV10": [-6.69, -5.53], "HSE06+D3(BJ)": [-7.07, -5.48]}, "the_same_at_the_k_points_of_the_adatom's_runs,_which_can_miss_the_edges": {"r²SCAN+rVV10": [-6.69, -5.53], "HSE06+D3(BJ)": [-7.07, -5.47]}}, "free_atom": {"moment_muB": {"r²SCAN+rVV10": 1.0, "rev-vdW-DF2": 1.0, "PBEsol": 1.0, "HSE06+D3(BJ)": 1.0}}, "notes_on_the_results": {"doubts": ["In r²SCAN+rVV10 another search's lowest site relaxed into a rearranged structure, 1.04 eV under its own. So its barriers are those of a metastable adatom.", "In PBEsol another search's lowest site relaxed into a rearranged structure, 1.28 eV under its own. So its barriers are those of a metastable adatom.", "The search met a structure in which the atom has gone beneath the surface, or displaced or reacted with its atoms, and which is 1.04 eV lower in r²SCAN+rVV10 and 0.16 eV lower in rev-vdW-DF2. So any barriers are those of a metastable adatom, and the barrier to that structure, which wasn't calculated, may be lower.", "In r²SCAN+rVV10 the lowest site, saddle of the hop and rearranged structure have partly filled or nearly touching levels, so the energy and moment there may depend on the cell and the k-mesh, and no polaron was sought.", "For the lowest site, the program warned in HSE06+D3(BJ) that the state's uneven filling of the k-points may be an artefact of exact exchange.", "In HSE06+D3(BJ) the lowest site and saddle of the hop have partly filled or nearly touching levels, so the energy and moment there may depend on the cell and the k-mesh, and no polaron was sought."]}, "run_times": ["r²SCAN+rVV10 relaxation of a clean slab (72 atoms): 74 s on 16 vCPUs (AMD EPYC).", "search for sites and paths on the learned potential PET-MAD-S v1.6.0 (73 atoms): 193 s on 8 vCPUs (AMD EPYC).", "r²SCAN+rVV10 single points that steer the search in the DFT code, 11 runs (73 atoms): 35 to 219 s each on 16 vCPUs (AMD EPYC, AMD EPYC 9755, Intel Xeon).", "search for sites and paths on the learned potential PET-MAD-S v1.6.0, corrected to the DFT points so far, 9 runs (73 atoms): 115 to 893 s each on 8 vCPUs (AMD EPYC, Intel Xeon).", "r²SCAN+rVV10 points that settle a minimum, and its search for lower states, in the DFT code, 5 runs (73 atoms): 268 to 746 s each on 16 vCPUs (AMD EPYC, AMD EPYC 9755, Intel Xeon).", "r²SCAN+rVV10 points that settle a saddle, and its search for lower states, in the DFT code, 2 runs (73 atoms): 485 to 523 s each on 16 vCPUs (AMD EPYC 9755, Intel Xeon).", "search for sites between the caps, on the learned potential PET-MAD-S v1.6.0 (73 atoms): 52 s on 16 vCPUs (AMD EPYC).", "search for sites between the caps, on the learned potential PET-OMat-S v1.0.0 (73 atoms): 71 s on 16 vCPUs (AMD EPYC).", "r²SCAN+rVV10 single point of a clean slab, with the search for lower states, in the DFT code (72 atoms): 52 s on 16 vCPUs (AMD EPYC).", "r²SCAN+rVV10 states of a free atom in the DFT code (1 atoms): 40 s on 8 vCPUs (AMD EPYC).", "r²SCAN+rVV10 single point of a clean slab, for its band edges, in the DFT code (72 atoms): 9 s on one H200.", "r²SCAN+rVV10 single points for the adatom's vibrations in the DFT code, 2 runs (73 atoms): 183 to 247 s each on 16 vCPUs (Intel Xeon).", "rev-vdW-DF2 relaxation of a clean slab, 2 runs (72 atoms): 16 to 64 s each on 16 vCPUs (AMD EPYC).", "rev-vdW-DF2 single point of a clean slab, with the search for lower states, in the DFT code (72 atoms): 41 s on 16 vCPUs (AMD EPYC).", "rev-vdW-DF2 states of a free atom in the DFT code (1 atoms): 20 s on 8 vCPUs (AMD EPYC).", "rev-vdW-DF2 points that settle a minimum, and its search for lower states, in the DFT code, 3 runs (73 atoms): 178 to 393 s each on 16 vCPUs (AMD EPYC, Intel Xeon).", "rev-vdW-DF2 points that settle a saddle, and its search for lower states, in the DFT code, 4 runs (73 atoms): 117 to 1,376 s each on 16 vCPUs (AMD EPYC, Intel Xeon).", "rev-vdW-DF2 single points that steer the search in the DFT code, 3 runs (73 atoms): 105 to 330 s each on 16 vCPUs (Intel Xeon).", "PBEsol relaxation of a clean slab, 2 runs (72 atoms): 12 to 57 s each on 16 vCPUs (AMD EPYC).", "PBEsol single point of a clean slab, with the search for lower states, in the DFT code (72 atoms): 44 s on 16 vCPUs (AMD EPYC).", "PBEsol states of a free atom in the DFT code (1 atoms): 11 s on 8 vCPUs (AMD EPYC).", "PBEsol points that settle a minimum, and its search for lower states, in the DFT code (73 atoms): 192 s on 16 vCPUs (Intel Xeon).", "PBEsol points that settle a saddle, and its search for lower states, in the DFT code (73 atoms): 143 s on 16 vCPUs (AMD EPYC).", "HSE06+D3(BJ) single point of a clean slab, with the search for lower states, in the DFT code (72 atoms): 25 s on one H200.", "HSE06+D3(BJ) states of a free atom in the DFT code (1 atoms): 29 s on 8 vCPUs (AMD EPYC).", "HSE06+D3(BJ) single point of a clean slab, for its band edges, in the DFT code (72 atoms): 13 s on one H200.", "HSE06+D3(BJ) single points, with the search for lower states, in the DFT code (73 atoms): 1,344 s on 32 vCPUs (AMD EPYC 9755).", "r²SCAN+rVV10 points that settle a minimum, and its search for lower states, in the DFT code (73 atoms): 58 s on one H100.", "PBEsol points that settle a minimum, and its search for lower states, in the DFT code (73 atoms): 40 s on one H100."]}